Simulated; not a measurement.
{"fragment": "cyclo[CH2CH2CH2CH2CH]", "formula": "C5H9", "face": "Mo(110)", "about": "Part of a network of reactions for the thermal atomic layer deposition of Mo on itself. The slab was cut from the crystal at rev-vdW-DF2's lattice (a = 3.149 Å), and is 6.7 Å thick, with its lowest 50% of atoms held. In rev-vdW-DF2's tests of this slab with Cl, CO and an adatom, a finer k-mesh than the energies' moved an energy of adsorption by up to 0.03 eV (1.5%), a wider cell (where the site was the same) by 0.02 eV (0.8%), and more held layers by 0.02 eV (0.9%), where the percentages are of those energies' mean size. ", "method": "Plane-wave PAW DFT. rev-vdW-DF2 made the structures and vibrations, from starts that learned potentials proposed, and r²SCAN+rVV10, optB88-vdW and RPBE are single points on those structures. optB88-vdW is close kin to rev-vdW-DF2, so their agreement shows little, and RPBE has no dispersion, so it binds large fragments too weakly. A star marks what is adsorbed. Each fragment is alone in its cell on a clean face, where a film that grows is crowded and rough. Energies are electronic, with no zero-point energy unless they say so. The slab is Mo64, with its lowest 32 atoms held, in a cell of 1.12 nm² by 25 Å, with a dipole correction. Its k-mesh is 2×2 shifted for structures and 3×3 for energies, which are extrapolated from a Gaussian smearing of 0.2 eV. Each energy had a search for lower electronic states. rev-vdW-DF2's also tested for a magnet, and the other methods have spin only where it found one. Free molecules and solids were relaxed in rev-vdW-DF2 too, in cells and meshes of their own, and each method has one cutoff for them and the slab. Atoms count as bonded within 1.22 times the sum of their covalent radii plus 0.1 Å, and hollows of different stacking aren't told apart. Wavenumbers are with the slab held still, so by the reduced mass the stretch of a bond to one of its atoms is too low, by up to about half where that atom is much the lighter.", "search": "The learned potential PET-MAD relaxed 112 starts, which were made by docking it at random sites. It then tried 96 changes to the lowest. Another learned potential relaxed 144 more starts. DFT relaxed 5 of the proposed structures.", "known_errors": ["Against 9 binding energies of H, O and small molecules on Ru, Rh and Ir, derived from measurements, the mean absolute error was 0.33 eV (29% of the mean size) in rev-vdW-DF2, 0.49 (43%) in r²SCAN+rVV10, 0.33 (29%) in optB88-vdW and 0.29 (25%) in RPBE. In rev-vdW-DF2, all of them were too strong. RPBE's error is mostly that of NH₃ and two alkanes, which it binds too weakly or not at all. In rev-vdW-DF2, 7 differences between them of over 0.2 eV (0.61 on average) were 25% off, and 100% had the right sign. So rev-vdW-DF2 missed our pass mark (0.2 eV and 25%, with differences under 50% off and 85% right in sign). Trends between faces are barely tested. No measured case had a halogen, a precursor or a large ligand, or was on Mo or a compound.", "A random 75 early fragments were searched again, about three times as hard and from another seed. In rev-vdW-DF2 that found a state over 0.1 eV lower (3% of a mean formation energy) in 6 of them, by at most 0.8 eV. The larger ones among them had had about 50 to 65 starts on PET-MAD, where later ones have 112."], "first_starts_that_became_something_else_on_PET-MAD": {"cyclo[CCH2CH2CH2CH]* + 2 H*": 2, "cyclo[CH2CH2CH2CHCH]* + H*": 1}, "formation_energy_eV": {"reaction": "5 CH4(g) → cyclo[CH2CH2CH2CH2CH]* + 5.5 H2(g)", "rev-vdW-DF2": 2.9, "r²SCAN+rVV10": 3.21, "optB88-vdW": 2.99, "RPBE": 4.76, "range": "1.86 eV, 54% of their mean size (0.31 eV without RPBE)", "signs": "agree"}, "in_rev-vdW-DF2": {"bonded": "C to 3 Mo; H to 1 Mo (×3); C to 1 Mo (×2)", "bonds_to_the_slab_Å": {"C1–Mo(s)": [2.29, 2.5, 2.63], "H2–Mo(s)": [2.1], "C3–Mo(s)": [2.52], "H5–Mo(s)": [2.02], "C12–Mo(s)": [2.64], "H13–Mo(s)": [2.06]}, "own_bonds_Å": {"C1–C3": 1.53, "C3–H5": 1.17, "C3–C6": 1.54, "C6–C9": 1.53, "C1–C12": 1.55, "C9–C12": 1.53}, "bader_charge_e": -0.48, "bader_charges_e": {"C1": -0.38, "C3": -0.04, "C6": 0.05, "C9": 0.04, "C12": -0.03}, "work_function_eV": {"clean": 4.84, "with_it": 3.94}, "d_band_centre_of_the_bonded_atoms_when_clean_eV": -0.21, "largest_move_of_a_slab_atom_Å": 0.1, "wavenumbers_cm-1": "58 68 114 162 200 239 305 397 538 621 769 812 837 842 891 900 983 1007 1020 1080 1104 1139 1184 1209 1223 1251 1262 1286 1288 1415 1433 1481 1501 2161 2482 2509 2867 2928 2942 2988 2994 2999", "structure_Å": "C1 0.00 0.00 1.90; H2 -1.05 -0.41 2.07; C3 1.00 -0.93 2.59; H4 0.55 -1.89 2.88; H5 1.90 -1.25 1.92; C6 1.62 -0.15 3.77; H7 1.03 -0.38 4.67; H8 2.66 -0.43 3.97; C9 1.45 1.32 3.39; H10 1.48 2.00 4.25; H11 2.27 1.63 2.70; C12 0.12 1.36 2.64; H13 0.04 2.33 2.04; H14 -0.74 1.47 3.33; Mo(s) 1.21 -0.72 0.10; Mo(s) 0.30 1.85 0.05; Mo(s) -1.52 -0.69 0.04"}, "run_times": ["a search for a fragment's poses with the learned potential PET-MAD (78 atoms): 581 s on 16 vCPUs (AMD EPYC).", "relaxations with a learned potential, and not DFT (78 atoms): 30 s on one shared H100.", "rev-vdW-DF2 relaxation of a slab, 6 runs (64 to 78 atoms): 29 to 203 s each on 16 vCPUs (AMD EPYC).", "rev-vdW-DF2 single point on a slab, with a search for lower electronic states, 3 runs (64 to 78 atoms): 20 to 503 s each on 16 vCPUs (AMD EPYC).", "r²SCAN+rVV10 single point on a slab, with a search for lower electronic states, 2 runs (64 to 78 atoms): 166 to 183 s each on 16 vCPUs (AMD EPYC).", "optB88-vdW single point on a slab, with a search for lower electronic states, 2 runs (64 to 78 atoms): 41 to 81 s each on 16 vCPUs (AMD EPYC).", "RPBE single point on a slab, with a search for lower electronic states, 2 runs (64 to 78 atoms): 45 to 50 s each on 16 vCPUs (AMD EPYC).", "rev-vdW-DF2 force constants of an adsorbate by finite differences in the DFT code, 3 runs (78 atoms): 499 to 664 s each on 16 vCPUs (AMD EPYC)."]}